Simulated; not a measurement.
{"subject": "Diffusion of one Sb adatom at a B step (with a triangular microfacet) of Ni(111)", "series": ["Adatoms at a B step (with a triangular microfacet) of Ni(111), in which the adatom changes", "Sb adatoms at a B step (with a triangular microfacet) of metals' close-packed faces, in which the substrate's metal changes"], "substrate": "The cell has Ni₉₆ and one adatom, in 10.05 × 11.79 Å at 90°, and is 24.6 Å high. It was cut from the fcc crystal (a = 3.554 Å in RPBE), with close-packed rows along x, and its lowest 48 atoms are held. The slab is the vicinal (3 3 2) face, whose straight steps have no kinks and lie only five or six rows apart. In RPBE the slab's moments of over 0.3 μB are all parallel. The clean slab was relaxed in each semilocal method, also from one random shake, which found nothing lower by over 0.02 eV. No other reconstruction was tried, whatever the real face does.", "method": {"RPBE": "Plane-wave PAW in the DFT code, with a cutoff of 420 eV (the middle of a smooth one), 3 × 3 k-points centred on Γ, Gaussian smearing of 0.15 eV extrapolated to zero, and a dipole correction. Spin is collinear, with a free moment. Each site and saddle is converged to 0.03 eV/Å on DFT's own forces, and each saddle's DFT curvature along its path is negative or nearly zero, unless a doubt says otherwise. Forces had an SCF tolerance of 1e-6 eV an atom, which is looser than the default. Each energy had the default, and the program's search for lower electronic states. In a magnetic slab that search keeps the order of the slab's moments.", "r²SCAN+rVV10": "Converged in the same way at its own lattice constant (-2.5%), with a cutoff of 510 eV. Its points began at RPBE's, and it had no search of its own for other sites or paths.", "search": "The learned potential PET-OMat-S v1.0.0, corrected to this case's 37 RPBE points, proposed the structures. From 17 unlike places it found 8 sites and traced 4 paths between sites, and 3 exchanges with one surface atom, of which DFT followed the lowest if it came within about 0.6 eV of the hops. Every energy here is DFT's, but which sites a saddle joins, and the stability of each point in other directions, rest on that corrected potential.", "left_out": "The energies have no zero-point or thermal part, and no spin–orbit coupling. The cell is neutral, and the surface has no defects but those named."}, "known_errors": ["Against 5 measured barriers along steps, r²SCAN+rVV10's median error is 35% (0.27 eV), and against 10 measured Ehrlich–Schwoebel barriers it is 0.15 eV (120% of their mean size), with 0.68 eV the worst. PBEsol's are 39% and 136%, and RPBE's 30% and 98%. Always guessing the median measured value would err by 18% and 0.05 eV (44%), so both miss our marks. It was noticed afterwards that one measured descent probably counts from a trap at the step's brink. Counted so, r²SCAN+rVV10's median error falls to 0.10 eV (85%), which still misses. Real steps have kinks, at which descent can be easier. On flat faces, mostly of metals, r²SCAN+rVV10's barriers have a median error of 26% against 87 measurements, which misses our mark of 20%.", "Against 26 measured adsorption energies of metal atoms, nearly all on metals, r²SCAN+rVV10's median error is 26% (0.53 eV; always guessing the measured median gives 15%), and it binds too strongly in 21. That misses our mark of 10%.", "A harder search from other starts, begun on another potential, was made for 7 random cases of this sort (1 slower one had not ended, and may do worse). It changed none of 27 barriers by over 0.03 eV, and 1 more had a value in only one of the searches. Rearranged structures are only met by chance, and it met one over 0.1 eV below the usual search's lowest in none of those cases.", "In 4 random cases at steps, one more layer with a finer k-mesh and more vacuum changed barriers by a mean of 0.02 eV (4% of their mean size) and at most 0.05 eV, and adsorption energies by a mean of 0.01 eV (1% or less of their mean size) and at most 0.01 eV. It changed one case's Ehrlich–Schwoebel barriers by more, from +0.09 to -0.06 eV by a hop, and from -0.07 to -0.16 by exchange. Wider terraces weren't tried. "], "meanings": "An adsorption energy is from the clean slab and the free atom, and is negative where the atom binds. The terrace's hop runs along the step, between the first and second rows behind the edge's own. A barrier for descending counts from the lowest site at the brink, or from the terrace's if the brink has none. An Ehrlich–Schwoebel barrier is the descent's saddle less that of the terrace's hop. In an exchange the adatom takes the place of an atom of the edge, and pushes it out to the step's foot. Exchange on the terrace and along the foot isn't covered, though on some (100) faces it is the terrace's easier move.", "energies_eV": {"barrier for hopping on the terrace": {"RPBE": 0.085, "r²SCAN+rVV10": 0.1}, "barrier for hopping along the step's foot": {"RPBE": 0.427, "r²SCAN+rVV10": 0.478}, "barrier for descending by a hop": {"RPBE": 0.636, "r²SCAN+rVV10": 0.703}, "Ehrlich–Schwoebel barrier, by a hop": {"RPBE": 0.571}, "barrier for descending by exchange": {"r²SCAN+rVV10": 0.258}, "Ehrlich–Schwoebel barrier, by exchange": {"RPBE": 0.108}, "energy at the step's foot, from the terrace": {"RPBE": -0.664}, "adsorption energy at the step's foot": {"RPBE": -4.055, "r²SCAN+rVV10": -4.854}}, "rates_per_second": {"about": "At 25, 100, 250 and 400 °C, for crossing one copy of that saddle from the site that its barrier counts from, by transition-state theory with no tunnelling or recrossing. Every method takes RPBE's prefactors, which treat the adatom alone, on a held slab, as a quantum harmonic oscillator. The prefactors haven't been checked against measurements, and an error of 0.1 eV in a barrier changes a rate 49-fold at 25 °C and 5.6-fold at 400 °C.", "hopping on the terrace": {"prefactor": "1.6e12, 1.6e12, 1.6e12, 1.6e12 (from vibrations of 2.1, 2.1 and 5.0 THz at the site, and 2.7 and 5.0 THz across the saddle)", "RPBE": "5.9e10, 1.1e11, 2.4e11, 3.7e11", "r²SCAN+rVV10": "3.3e10, 7.2e10, 1.8e11, 2.9e11"}, "hopping along the step's foot": {"prefactor": "1.7e12, 1.7e12, 1.7e12, 1.7e12 (from vibrations of 2.1, 3.2 and 4.0 THz at the site, and 4.0 and 4.1 THz across the saddle)", "RPBE": "1.0e5, 2.8e6, 1.3e8, 1.1e9", "r²SCAN+rVV10": "1.4e4, 5.8e5, 4.1e7, 4.4e8"}, "descending by a hop": {"prefactor": "1.4e12, 1.4e12, 1.4e12, 1.4e12 (from vibrations of 2.0, 2.1 and 4.9 THz at the site, and 2.9 and 4.9 THz across the saddle)", "RPBE": "2.5e1, 3.7e3, 1.1e6, 2.5e7", "r²SCAN+rVV10": "1.9e0, 4.6e2, 2.4e5, 7.8e6"}, "descending by exchange": {"prefactor": "1.6e12, 1.6e12, 1.6e12, 1.6e12 (assumed to be that for hopping on the terrace, so these rates may be tenfold off or more)", "note": "The barrier is under 3 kT from 400 °C in RPBE. The motion is then no longer by separate hops, and the rate is only a scale.", "RPBE": "1.9e9, 7.4e9, 3.5e10, 8.2e10", "r²SCAN+rVV10": "7.0e7, 5.3e8, 5.3e9, 1.9e10"}}, "sites_and_saddles_in_RPBE": {"terrace site": {"nearest_neighbours_A": "3 Ni at 2.49", "distance_beyond_the_edge's_row_A": -2.83, "height_over_the_edge's_row_A": 2.08, "most_displaced_atom_of_the_slab": "Ni, by 0.06 Å", "adatom's_Bader_charge_e": 0.24, "adatom's_Hirshfeld_moment_muB_along_the_top_layer's": -0.05, "change_in_the_work_function_eV": -0.13, "atoms_around_the_adatom_A": "Sb 0.00 0.00 0.00; Ni 0.00 -1.12 -2.22; Ni 1.30 1.07 -1.83; Ni -1.30 1.07 -1.83; Ni 0.00 3.16 -1.55; Ni 2.52 -1.08 -2.21; Ni -2.53 -1.08 -2.21"}, "saddle on the terrace": {"energy_over_the_terrace_site_eV": 0.085, "nearest_neighbours_A": "1 Ni at 2.43, 1 Ni at 2.44, 1 Ni at 2.80, 1 Ni at 2.87", "distance_beyond_the_edge's_row_A": -3.22, "height_over_the_edge's_row_A": 2.05, "most_displaced_atom_of_the_slab": "Ni, by 0.12 Å", "adatom's_Bader_charge_e": 0.22, "adatom's_Hirshfeld_moment_muB_along_the_top_layer's": -0.05, "change_in_the_work_function_eV": -0.13, "adatom's_rough_share_of_the_motion_along_the_path": 0.97, "atoms_around_the_adatom_A": "Sb 0.00 0.00 0.00; Ni -0.72 -0.77 -2.19; Ni 0.65 1.53 -1.79; Ni 1.82 -0.69 -2.02; Ni -1.88 1.39 -1.67; Ni 0.58 -2.84 -2.51; Ni 3.13 1.45 -1.77; Ni -0.66 3.56 -1.46; Ni -3.20 -0.70 -2.13; Ni 0.59 0.38 -4.02"}, "site at the brink": {"energy_over_the_terrace_site_eV": 0.02, "nearest_neighbours_A": "1 Ni at 2.49, 2 Ni at 2.50", "distance_beyond_the_edge's_row_A": -1.29, "height_over_the_edge's_row_A": 2.05, "most_displaced_atom_of_the_slab": "Ni, by 0.09 Å", "adatom's_Bader_charge_e": 0.19, "adatom's_Hirshfeld_moment_muB_along_the_top_layer's": -0.05, "change_in_the_work_function_eV": -0.07, "atoms_around_the_adatom_A": "Sb 0.00 0.00 0.00; Ni 0.00 1.72 -1.80; Ni 1.30 -0.50 -2.07; Ni -1.30 -0.50 -2.07; Ni 2.51 1.64 -1.77; Ni -2.51 1.64 -1.77; Ni 0.00 -2.60 -2.46; Ni 0.00 0.64 -3.98"}, "saddle of the descent by a hop": {"energy_over_the_terrace_site_eV": 0.656, "nearest_neighbours_A": "2 Ni at 2.40", "distance_beyond_the_edge's_row_A": 1.04, "height_over_the_edge's_row_A": 1.73, "most_displaced_atom_of_the_slab": "Ni, by 0.09 Å", "adatom's_Bader_charge_e": 0.19, "adatom's_Hirshfeld_moment_muB_along_the_top_layer's": -0.01, "change_in_the_work_function_eV": -0.03, "adatom's_rough_share_of_the_motion_along_the_path": 0.98, "atoms_around_the_adatom_A": "Sb 0.00 0.00 0.00; Ni 1.34 -0.70 -1.86; Ni -1.34 -0.70 -1.86; Ni 0.00 -2.80 -2.18; Ni 0.00 0.46 -3.63; Ni 3.78 -0.72 -1.88; Ni -3.78 -0.72 -1.88"}, "saddle of the descent by exchange": {"energy_over_the_terrace_site_eV": 0.193, "nearest_neighbours_A": "1 Ni at 2.44, 1 Ni at 2.52, 1 Ni at 2.53", "distance_beyond_the_edge's_row_A": -0.8, "height_over_the_edge's_row_A": 1.79, "most_displaced_atom_of_the_slab": "Ni, by 0.75 Å", "adatom's_Bader_charge_e": 0.14, "adatom's_Hirshfeld_moment_muB_along_the_top_layer's": -0.03, "change_in_the_work_function_eV": -0.02, "adatom's_rough_share_of_the_motion_along_the_path": 0.23, "atoms_around_the_adatom_A": "Sb 0.00 0.00 0.00; Ni -0.05 1.85 -1.59; Ni 1.26 -1.06 -1.91; Ni -1.32 -1.04 -1.89; Ni 2.38 1.11 -1.59; Ni -2.47 1.12 -1.59; Ni -0.04 0.14 -3.74; Ni -0.04 -3.14 -2.31"}, "site at the step's foot": {"energy_over_the_terrace_site_eV": -0.664, "nearest_neighbours_A": "2 Ni at 2.59, 2 Ni at 2.61, 1 Ni at 2.63", "distance_beyond_the_edge's_row_A": 2.29, "height_over_the_edge's_row_A": 0.2, "most_displaced_atom_of_the_slab": "Ni, by 0.08 Å", "adatom's_Bader_charge_e": 0.17, "adatom's_Hirshfeld_moment_muB_along_the_top_layer's": -0.02, "change_in_the_work_function_eV": 0.01, "atoms_around_the_adatom_A": "Sb 0.00 0.00 0.00; Ni -1.28 1.11 -1.96; Ni 1.28 1.11 -1.96; Ni 1.27 -2.21 -0.56; Ni -1.27 -2.21 -0.56; Ni 0.00 -1.06 -2.41; Ni 2.53 -1.03 -2.34; Ni -2.53 -1.03 -2.34; Ni 0.00 3.23 -1.63"}, "saddle along the step's foot": {"energy_over_the_terrace_site_eV": -0.238, "nearest_neighbours_A": "1 Ni at 2.42, 1 Ni at 2.43, 2 Ni at 2.81", "distance_beyond_the_edge's_row_A": 2.24, "height_over_the_edge's_row_A": 0.22, "most_displaced_atom_of_the_slab": "Ni, by 0.20 Å", "adatom's_Bader_charge_e": 0.23, "adatom's_Hirshfeld_moment_muB_along_the_top_layer's": 0.0, "change_in_the_work_function_eV": -0.03, "adatom's_rough_share_of_the_motion_along_the_path": 0.93, "atoms_around_the_adatom_A": "Sb 0.00 0.00 0.00; Ni 0.00 1.24 -2.08; Ni 0.00 -2.37 -0.55; Ni -1.25 -0.98 -2.32; Ni 1.25 -0.98 -2.32; Ni -2.50 -2.18 -0.56; Ni 2.50 -2.18 -0.56; Ni -2.52 1.14 -1.99; Ni 2.52 1.15 -1.99; Ni -1.27 3.29 -1.66; Ni 1.27 3.29 -1.66"}}, "clean_surface": {"work_function_eV": {"RPBE": 4.65, "r²SCAN+rVV10": 4.72}, "largest_Hirshfeld_moment_of_an_atom_muB": {"RPBE": 0.78, "r²SCAN+rVV10": 0.9}}, "free_atom": {"moment_muB": {"RPBE": 3.0, "r²SCAN+rVV10": 3.0}}, "run_times": ["r²SCAN+rVV10 relaxation of a bulk metal in the DFT code (1 atoms): 9 s on 8 vCPUs (AMD EPYC).", "r²SCAN+rVV10 relaxation of a clean slab (96 atoms): 1,199 s on 16 vCPUs (AMD EPYC).", "RPBE relaxation of a bulk metal in the DFT code (1 atoms): 8 s on 8 vCPUs (AMD EPYC).", "RPBE relaxation of a clean slab, 2 runs (96 atoms): 97 to 498 s each on 16 vCPUs (AMD EPYC).", "search for sites and paths on the learned potential PET-OMat-S v1.0.0 (97 atoms): 170 s on 8 vCPUs (Intel Xeon).", "RPBE single points that steer the search in the DFT code, 9 runs (97 atoms): 15 to 23 s each on one H100.", "search for sites and paths on the learned potential PET-OMat-S v1.0.0, corrected to the DFT points so far, 3 runs (97 atoms): 249 to 311 s each on 8 vCPUs (AMD EPYC, Intel Xeon).", "RPBE points that settle a minimum, and its search for lower states, in the DFT code, 5 runs (97 atoms): 30 to 41 s each on one H100.", "RPBE points that settle a saddle, and its search for lower states, in the DFT code, 4 runs (97 atoms): 35 to 56 s each on one H100.", "RPBE single point of a clean slab, with the search for lower states, in the DFT code (96 atoms): 333 s on 16 vCPUs (AMD EPYC).", "RPBE states of a free atom in the DFT code (1 atoms): 14 s on 8 vCPUs (AMD EPYC).", "RPBE single points for the adatom's vibrations in the DFT code, 6 runs (97 atoms): 33 to 45 s each on one H100.", "r²SCAN+rVV10 single point of a clean slab, with the search for lower states, in the DFT code (96 atoms): 935 s on 16 vCPUs (AMD EPYC).", "r²SCAN+rVV10 states of a free atom in the DFT code (1 atoms): 122 s on 8 vCPUs (AMD EPYC).", "r²SCAN+rVV10 points that settle a minimum, and its search for lower states, in the DFT code, 3 runs (97 atoms): 55 to 82 s each on one H100.", "r²SCAN+rVV10 points that settle a saddle, and its search for lower states, in the DFT code, 4 runs (97 atoms): 59 to 91 s each on one H100."]}